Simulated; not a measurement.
{"formula": "Tl2HgSiSe4", "space_group": "I-42m", "property": "quasiparticle band gap", "method": {"name": "G₀W₀ from r²SCAN, without phonons or spin–orbit coupling, but for the values that name the coupling", "program": "dft", "known_error": "In our tests on nine simple compounds of Tl, Pb or Bi, G₀W₀ from r²SCAN was 0.3 eV too wide on average with spin–orbit coupling."}, "notes": ["For the gap with spin–orbit coupling, each band edge is moved as the coupling moves it in r²SCAN.", "The DFT code gives the quasiparticle levels, and our own scripts extrapolate them in plane waves and k-points and interpolate them onto a denser mesh of k-points.", "Coordinates of k are in the reciprocal axes of the conventional cell."], "caution": "Some of these results are doubtful; see the notes after them.", "structure": {"cell": {"a": 7.969, "c": 6.744}, "sites": [["Tl", "4c", 0, 0.5, 0], ["Hg", "2a", 0, 0, 0], ["Si", "2b", 0, 0, 0.5], ["Se", "8i", 0.1627, 0.1627, 0.294]], "relaxed_in": "r²SCAN+rVV10", "starting_structure": "a calculated one from the Materials Project"}, "values": {"band_gap_eV": 1.74, "gap_type": "direct", "valence_top_at": "zone-boundary point k = (1, 0, 0)", "conduction_bottom_at": "zone-boundary point k = (1, 0, 0)", "least_direct_gap_eV": 1.74, "numerical_error_eV": 0.06, "quasiparticle_weight_at_valence_top": 0.77, "quasiparticle_weight_at_conduction_bottom": 0.8, "gap_between_the_same_states_in_r²SCAN_eV": 1.14, "gap_between_the_same_states_with_bare_exchange_eV": 5.7, "band_gap_with_spin_orbit_eV": 1.51, "least_direct_gap_with_spin_orbit_eV": 1.51}, "ground_state": {"method": "r²SCAN+rVV10", "program": "dft", "energy_above_hull_meV_per_atom": 0, "band_gap_eV": 1.11, "band_gap_with_spin_orbit_eV": 0.89, "magnetic_order": "none"}, "notes_on_the_results": {"notes": ["Those differ slightly, which adds to the error of any difference between the runs, and can by itself fail a check.", "G₀W₀ starts from r²SCAN without rVV10, whose gap on this structure is 1.14 eV.", "On 108 k-points, with the screening and the empty bands cut off at 100 eV, G₀W₀'s gap is an unconverged 1.53 eV. Extrapolating the mesh, from 45 and 108 points, changes that by −0.01 eV. Extrapolating the basis, by runs with harder PAW files and cutoffs of up to 260 eV on a coarser mesh, and by a remainder that is fitted to higher cutoffs in small cells, changes it by +0.22 eV. The numerical error is about ±0.06 eV, mostly from the basis."]}, "run_times": {"this_property": ["G₀W₀@r²SCAN quasiparticle energies with their ground state, 2 runs (8 atoms, 543 bands, 100 eV screening cutoff): 33 s (45 k-points) and 39 s (108 k-points) on 16 vCPUs.", "G₀W₀@r²SCAN quasiparticle energies with their ground state (8 atoms, 4 k-points, 543 bands, 100 eV screening cutoff): 30 s on 4 vCPUs (Intel Xeon).", "G₀W₀@r²SCAN quasiparticle energies with their ground state, 2 runs (8 atoms, 4 k-points): 4.5 min (588 bands, 105 eV screening cutoff) and 8.8 min (1,096 bands, 165 eV screening cutoff) on 4 vCPUs (Intel Xeon).", "G₀W₀@r²SCAN quasiparticle energies with their ground state (8 atoms, 4 k-points, 2,104 bands, 260 eV screening cutoff): 5.4 min on 16 vCPUs (AMD EPYC).", "r²SCAN+rVV10 single point with band energies (8 atoms, 45 k-points, bands at 22 k-points): 12 s on 4 vCPUs (Intel Xeon).", "r²SCAN single point, 2 runs (8 atoms): 7 s (45 k-points) and 18 s (192 k-points) on 4 vCPUs (AMD EPYC).", "r²SCAN single point with band energies, 2 runs (8 atoms, 45 k-points): 10 s (bands at 10 k-points) and 16 s (bands at 36 k-points) on 4 vCPUs (AMD EPYC).", "r²SCAN+SOC single point with band energies (8 atoms, 45 k-points, with a search for the band edges over many further k-points): 25 s on 16 vCPUs (Intel Xeon).", "Together these used 2.9 vCPU-hours."]}}